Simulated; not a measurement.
{"formula": "CoGa3", "space_group": "P4_2/mnm", "property": "core-level shift in X-ray photoemission", "of": {"line": "Co 2p", "reference": "CoTe₂, in space group 164"}, "method": {"name": "r²SCAN without spin–orbit coupling, with a core electron lifted to the Fermi level on one atom in a supercell of 32 atoms, and the valence electrons relaxed (ΔSCF). Our own script subtracts the reference crystal's result", "program": "VASP 6.6.1", "known_error": "In our tests on 43 lines of metals it missed the measured shifts by 0.3 eV on average, and Pd's and Pt's in intermetallics were about 0.6 too high."}, "notes": ["A positive shift is a higher binding energy than the reference's. The initial-state part is from the level's depth in the ground state, and the screening part is positive where the hole is screened less well than in the reference. Satellites, vibrations and surfaces are left out.", "The level's depth is from the crystal's own cell, and the screening part from two runs of the supercell with the same settings, with the hole and without. There the hole's atom is a species of its own, and the others may have softer PAW files.", "The reference was calculated at its structure as relaxed in r²SCAN+rVV10."], "structure": {"cell": {"a": 6.179, "c": 6.404}, "sites": [["Co", "4f", 0.1561, 0.1561, 0], ["Ga", "4c", 0, 0.5, 0], ["Ga", "8j", 0.3481, 0.3481, 0.2578]], "relaxed_in": "r²SCAN", "starting_structure": "a measured one from the Crystallography Open Database"}, "values": {"binding_energy_from_the_fermi_level_eV": 778.52, "binding_energy_shift_eV": 0.46, "initial_state_part_eV": 0.53, "screening_part_eV": -0.06, "counted_from": "the Fermi level", "reference_counted_from": "the Fermi level"}, "ground_state": {"method": "r²SCAN", "program": "our DFT code", "energy_above_hull_meV_per_atom": 0, "magnetic_order": "none"}, "run_times": {"this_property": ["VASP, r²SCAN ground state with its core levels, 2 runs: 1.9 min (3 atoms, 3,600 k-points) and 12 min (16 atoms, 360 k-points) on 16 vCPUs (AMD EPYC).", "VASP, r²SCAN ΔSCF core-level binding energy from a ground state and a core-hole run, 2 runs: 5.0 min (32 atoms, 75 k-points) and 18 min (54 atoms, 25 k-points) on 16 vCPUs (AMD EPYC).", "Together these used 9.9 vCPU-hours.", "Its runs, timed or not, include those on its reference."]}}